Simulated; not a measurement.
{"property": "core-level binding energies and their shifts (XPS)", "surface": "bare Pt(111)", "species": "F (fluorine atom), adsorbed whole. It is bonded to 1 Pt of the surface.", "structure_from": "r²SCAN+rVV10 in our DFT code relaxed it, after a search with a learned potential. It's the lowest structure found in which the adsorbate stays whole, and its reactions, which may lead lower, weren't searched for. In that functional it lies at -2.96 eV from the clean slab and the free adsorbate.", "series": ["Core levels after adsorption of single atoms on bare Pt(111), changing the element", "Core levels after adsorption of the radicals CH3, NH2, OH and F on bare Pt(111), changing the element", "Core levels after adsorption of F on the close-packed faces of bare metals, changing the metal"], "slab": "The slab was cut from the bulk crystal, with 4 atomic layers. The lowest 2 are held at the bulk's places. Here its cell has 64 Pt and F in all, on 1.07 nm², which makes 0.94 of the added species per nm².", "definition": "A binding energy is the energy that takes one electron out of that atom's core shell, with the other electrons relaxed and the nuclei held, as in the main line of an X-ray photoelectron spectrum (XPS). It counts from the Fermi level. For a shift from a gas, the clean face's work function is added. A shift is this line less the other, so that a positive one is a higher binding energy. Its initial-state part is the change in the depth of the shell's Kohn–Sham level without a hole, and its final-state part is the rest, which is negative where the hole is better screened. Satellites, multiplets and vibrations are left out.", "method": "Plane-wave PAW DFT in VASP 6.6.1, in r²SCAN, RPBE and PBEsol, all on that one structure, with a cutoff of 450 eV, real-space projectors, Gaussian smearing of 0.15 eV, a Γ-centred 3×3 mesh, and the Coulomb kernel cut off across the vacuum. The PAW files are Pt and F. Each energy is the difference of two self-consistent total energies, with and without the hole (ΔSCF). The hole is spherical and has no spin, and the rest of the core is frozen. The runs have no spin. The electron goes to the Fermi level. Our own classical correction, for a charge and its mirror image with the calculated dipole, takes out the repulsion of the hole's periodic images. Charges are Bader's, from critic2, and count the hole's own. They're only a rough guide to a shift, since a hole makes its atom's basin swell, and the border between two atoms of one element moves easily. So a species' gain of Bader electrons overstates what the hole draws from the slab, most of all where its atom is bonded to the surface. A bond here is a distance within about 0.4 Å of the sum of two covalent radii.", "scale": "The calculation gives only differences, so each functional is made to match one measured line of each element, which no shift depends on: F 1s at 694.31 eV in HF gas (as given by Beach, 1985); Pt 4f7/2 at 71.07 eV from the Fermi level in platinum (as given by NIST Technical Note 1289).", "known_errors": "Our lab check was on faces of metals, clean and with atoms or small molecules. r²SCAN missed 19 measured shifts of the substrate's own top atoms by 0.07 eV on average, or 20% of their mean size (RPBE by 0.06 eV and PBEsol by 0.06 eV), and by 0.1 at most, and had the right sign in 15 of the 15 of 0.2 eV or more. It missed 34 binding energies by 0.20 eV on average, or 0.05% (RPBE by 0.26 eV and PBEsol by 0.27 eV), and by 0.7 at most. In a change of those from one species or surface to another it missed by 0.29 eV, or 23% of the changes' mean size. That met our own marks. It had no case like this one, with such a species on this sort of substrate, so these values' errors may be larger. On the molecules by which we chose the PAW files, r²SCAN's shifts differed on average from those of all-electron PySCF, whose whole core relaxes, by 0.03 eV for F (3%; 8 molecules; 0.01 eV in the final-state part alone) and 0.03 eV for Pt (2%; 3 molecules; 0.05 eV in the final-state part alone). In tests on Al, Cu or Ru, a line moved by 0.02 eV on average and 0.07 at most with the holes twice as far apart, at the same coverage (6 holes, in PBEsol); by 0.01 eV on average and 0.02 at most with a finer k-mesh (6 holes, in PBEsol); by 0.04 eV on average and 0.14 at most with a cutoff of 600 eV and exact projectors (6 holes, in r²SCAN). At the top of a tall species the holes' distance moved one by 0.11 eV. No thicker slab of a metal was tested. No shift of a surface species from a free molecule was checked against measurements, and such a one also has the error of the face's vacuum level. The lines are for this coverage, and include the field of the species in the other cells. In three PBEsol tests outside metals, a quarter of the coverage moved a line by 0.14 to 0.37 eV, or 14 to 27% of the species' change to the vacuum level. A line also depends on its structure: bonds 0.02 Å shorter moved one molecule's Hf 4f by 0.22 eV.", "substrate": {"about": "Its own lines are of a hole in a supercell of 64 atoms of the bulk crystal, at the slab's calculated lattice. The scales' crystals have lattices of their own, so even a pure metal's line can differ a little from the one that sets its scale.", "binding_energy_eV": {"Pt 4f7/2": {"r²SCAN": 71.06, "RPBE": 71.06, "PBEsol": 71.06}}, "clean_face's_work_function_eV": {"r²SCAN": 5.79, "RPBE": 5.53, "PBEsol": 5.84}, "work_function_with_the_species_in_r²SCAN_eV": 6.2}, "lines": [{"line": "F 1s", "atom": "F1", "which_is": "F, bonded to Pt of the surface", "atoms_like_it_with_itself": 1, "bond_lengths_ang": {"surface Pt": [1.95]}, "height_over_the_clean_face's_outermost_heavy_atom_ang": 2.0, "binding_energy_eV": {"r²SCAN": 681.34, "RPBE": 681.46, "PBEsol": 681.5}, "shifts": [{"from": "free HF's F bonded to H", "eV": {"r²SCAN": -7.18, "RPBE": -7.32, "PBEsol": -6.97}, "initial-state_part_in_r²SCAN_eV": -1.16, "final-state_part_in_r²SCAN_eV": -6.02}], "in_r²SCAN": {"bader_charge_without_and_with_the_hole_e": [-0.55, 0.01], "species'_gain_of_bader_electrons_with_the_hole": 0.44, "correction_for_the_hole's_images_already_included_eV": -0.02}}, {"line": "Pt 4f7/2", "atom": "Pt2", "which_is": "surface Pt bonded to 9 Pt, and to F of the species", "atoms_like_it_with_itself": 1, "bond_lengths_ang": {"Pt": "2.80 to 2.81", "species F": [1.95]}, "height_over_the_clean_face's_outermost_heavy_atom_ang": 0.1, "binding_energy_eV": {"r²SCAN": 71.52, "RPBE": 71.44, "PBEsol": 71.43}, "shifts": [{"from": "the substrate's own line", "eV": {"r²SCAN": 0.46, "RPBE": 0.38, "PBEsol": 0.37}, "initial-state_part_in_r²SCAN_eV": 0.36, "final-state_part_in_r²SCAN_eV": 0.1}], "in_r²SCAN": {"bader_charge_without_and_with_the_hole_e": [0.31, 0.29], "correction_for_the_hole's_images_already_included_eV": 0.0}}], "agreement_of_the_functionals": {"shifts_whose_sign_they_agree_on": 2, "shifts_whose_sign_they_disagree_on": 0, "their_mean_span": "0.22 eV, or 6% of the shifts' mean size"}, "clean_face's_top_atoms'_binding_energies_in_r²SCAN_eV": ["Pt bonded to 9 Pt, 0.0 Å deep: 70.72", "Pt bonded to 12 Pt, 2.3 Å deep: 71.01"], "structure": {"about": "In Å, with z along the outward normal. The atoms with lines are numbered, and the rest of the species and the slab's nearest atoms follow.", "cell_ang": [[11.102, 0.0, 0.0], [-5.551, 9.615, 0.0], [0.0, 0.0, 19.0]], "atoms": ["F1 0.00 0.00 0.00", "Pt2 0.00 0.00 -1.95", "Pt -2.80 0.00 -2.03", "Pt -1.40 -2.43 -2.03", "Pt -1.40 2.43 -2.03", "Pt 1.40 -2.43 -2.03", "Pt 2.80 0.00 -2.03", "Pt 1.40 2.43 -2.03", "Pt -1.38 0.80 -4.27", "Pt 0.00 -1.59 -4.26", "Pt 1.38 0.80 -4.26"]}, "run_times": ["the ground state of a slab in VASP, in PBEsol and then RPBE and then r²SCAN (65 atoms): 1,197 s on 16 vCPUs (Intel Xeon).", "a core hole of a slab in VASP, in PBEsol and then RPBE and then r²SCAN, 2 runs (65 atoms): 1,659 to 1,683 s each on 16 vCPUs (AMD EPYC)."]}